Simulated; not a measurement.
{"formula": "Hf4IrCu3", "space_group": "Pmmm", "property": "orbital make-up of the electronic states", "method": {"name": "r²SCAN, with Löwdin's projections of the states", "program": "our DFT code", "known_error": "In our tests on 61 crystals, our DFT code and VASP agreed within 0.05 eV on a centre and 1 point on a share nine times in ten, but another choice of orbitals often changes a share by 10 to 60% of itself, and typically moves a centre by 0.1 eV, or by 0.3 for an early metal's d and 0.7 for a metal's p."}, "notes": ["Our DFT code projects the states on free atoms' orbitals, made orthogonal by Löwdin's method, and our own script averages over energy, so counts and shares are approximate.", "A shell's centre is the mean energy of the middle 80% of its filled states, over all its element's atoms, and its marks are the means around their 10% and 90% points. Its count includes its share of the bonds, so a formally empty shell has one too.", "Energies are from the Fermi level, and states are counted down to −12 eV, or −17 for Hf 5d. A shell may have gaps between its marks, so its centre is a mean and needn't be a level. Weight in a distant band can pull a mark far out, and the centre too.", "Densities of states are of both spins, and are converged to about 5%, except beside narrow peaks and in dips. Those at the Fermi level are averaged over about 0.1 eV, so beside a steep edge they take in its tail.", "The rest of the states lies in shells that aren't named, such as most elements' outer s, or in no orbital, as between the atoms. Most metals' empty p shells aren't projected on, so their neighbours' counts and shares take in part of that weight.", "These states are calculated without spin–orbit coupling, which would split Hf 5d and Ir 5d."], "caution": "The crystal's structure or ground state is in some doubt; see the notes after the results.", "structure": {"cell": {"a": 3.262, "b": 4.553, "c": 9.099}, "sites": [["Hf", "1a", 0, 0, 0], ["Hf", "1c", 0, 0, 0.5], ["Hf", "2r", 0, 0.5, 0.2496], ["Ir", "1f", 0.5, 0.5, 0], ["Cu", "1h", 0.5, 0.5, 0.5], ["Cu", "2s", 0.5, 0, 0.2565]], "relaxed_in": "r²SCAN", "starting_structure": "a calculated one from the Alexandria database"}, "values": {"filled_shells": {"Hf 5d": {"electrons_per_atom": 3.2, "centre_eV": -2.54, "lower_mark_eV": -5.1, "upper_mark_eV": -0.2}, "Ir 5d": {"electrons_per_atom": 7.9, "centre_eV": -3.63, "lower_mark_eV": -5.0, "upper_mark_eV": -2.0}, "Cu 3d": {"electrons_per_atom": 9.6, "centre_eV": -3.47, "lower_mark_eV": -4.2, "upper_mark_eV": -2.5}}, "states_at_the_fermi_level_per_eV_per_atom": 0.88, "mean_states_per_eV_per_atom_in_ranges_from_the_fermi_level": {"−1.5 to 0 eV": 0.66, "−0.3 to 0 eV": 0.95, "0 to 0.3 eV": 0.78, "0 to 1.5 eV": 0.7}, "shares_at_the_fermi_level_percent": {"Hf 5d": 69, "Cu 3d": 10, "Ir 5d": 5, "the rest": 17}, "states_at_the_fermi_level_per_eV_per_atom_of_its_element": {"Hf 5d": 1.22, "Ir 5d": 0.33, "Cu 3d": 0.23}}, "ground_state": {"method": "r²SCAN", "program": "our DFT code", "energy_above_hull_meV_per_atom": 69, "magnetic_order": "antiferromagnetic", "kind_of_order_is_decided_in_this_method": false}, "notes_on_the_results": {"notes": ["Within 1.5 eV of the Fermi level the density of states, per eV and atom and averaged over about 0.1 eV, is highest (1.10) at the upper end of that range. Within 1.5 eV of the Fermi level it is lowest (0.36) at +0.45 eV.", "The remaining notes are on the crystal's structure and ground state.", "The magnetic order is undecided, since the lowest states are too close to rank with confidence. DFT often gives a metal weak moments that the real one lacks, so this one's may not be real."]}, "run_times": {"this_property": ["Our DFT code, r²SCAN single point with density of states (16 atoms, 264 k-points, 1,200-point k-mesh for the density of states, spin-polarised): 4.5 min on 16 vCPUs (AMD EPYC)."]}}